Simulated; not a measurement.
{"formula": "Bi12RuO20", "space_group": "I23", "property": "elastic stiffness", "method": {"name": "r²SCAN, from the stresses under small strains with the atoms relaxed, at 0 K", "program": "dft", "known_error": "In our tests of r²SCAN on semiconductors and insulators without moments, the bulk modulus was typically 6% from the measured one (167 crystals), and the shear modulus 4%, mostly too high (57)."}, "notes": ["The values leave out spin–orbit coupling.", "The remaining notes are on the crystal's structure and ground state.", "The gap in r²SCAN is typically 20 to 30% too narrow, by our tests.", "With spin–orbit coupling a gap in r²SCAN is usually too narrow, so it needn't be nearer the real one than the gap without."], "caution": "Some of these results are doubtful; see the notes after them.", "structure": {"cell": {"a": 10.234}, "sites": [["Bi", "24f", 0.0166, 0.176, 0.3199], ["Ru", "2a", 0, 0, 0], ["O", "8c", 0.192, 0.192, 0.192], ["O", "8c", 0.3938, 0.3938, 0.3938], ["O", "24f", 0.0117, 0.3663, 0.7458]], "relaxed_in": "r²SCAN", "starting_structure": "a calculated one from the Materials Project"}, "values": {"bulk_modulus_GPa": null, "shear_modulus_GPa": null, "young_modulus_GPa": null, "poisson_ratio": null, "elastically_stable": null, "elastic_constants_GPa": null, "density_g_per_cm3": 9.08}, "ground_state": {"method": "r²SCAN", "program": "dft", "energy_above_hull_meV_per_atom": 41, "magnetic_order": "none"}, "notes_on_the_results": {"notes": ["Two cells with opposite strains lie on average 0.25 meV per atom lower than they would if their stress were linear in the strain, so the stresses give no reliable elastic constants. That happens where the structure is a shallow saddle at 0 K, so that a small strain of either sign tips its atoms off their places.", "A linear fit to the stresses all the same gives, in GPa, C₁₁ = 107, C₁₂ = 23.1, C₄₄ = 22.2 (atoms relaxed under strains of about 1%). Hill's mean of those gives a bulk modulus of 51.1 GPa and a shear modulus of 28.7 GPa. These numbers may be far off, and don't count as results.", "The remaining notes are on the crystal's structure and ground state.", "One compound that might be among its lowest competing phases, Bi₁₅Ru₁₆O₅₅ (from the Materials Project, space group Cm, with 172 atoms in its primitive cell), went uncalculated, so the energy above the hull may be too low.", "The ground state's band edges weren't searched for again with spin–orbit coupling, so its gap with that may be too wide."]}, "run_times": {"this_property": ["r²SCAN relaxation in a fixed cell for the elastic constants, 3 runs (33 atoms, 32 k-points): from 18 s (2 steps) to 2.4 min (10 steps) on 16 vCPUs (AMD EPYC), summing to 4.9 min."]}}